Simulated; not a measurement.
{"formula": "La2Ni3PdGe4", "space_group": "P-4m2", "property": "electric field gradients and quadrupole couplings", "method": {"name": "r²SCAN", "program": "our DFT code", "known_error": "In our tests on 74 crystals, 83 quadrupole couplings of various elements lay typically 10% from the measured ones, and within 25% four times in five, though small ones can be far off."}, "notes": ["The gradients are for atoms at rest. Vzz is the tensor's principal value of largest size. A coupling is the size of eQVzz/h, for the isotope's tabulated quadrupole moment Q (Stone, IAEA, INDC(NDS)-0833, 2021). A site's number counts its element's sites in the structure's order.", "The gradient at Pd is what is left of large parts that cancel. In our repeats of gradients over 0.3 × 10²¹ V/m² that passed our other checks, our DFT code's and VASP's sizes differed by over a quarter at 3 of 36 sites of Pd and 12 of 55 of Pt."], "caution": "Some of these results are doubtful; see the notes after them.", "values": {"sites": {"La": {"Vzz_1e21_V_per_m2": 2.89, "asymmetry": 0.07, "Vzz_axis": "along c (towards a neighbouring Ni)", "isotope": "139La", "quadrupole_coupling_size_MHz": 14.4, "highest_NQR_line_MHz": 3.08}, "Ni1": {"Vzz_1e21_V_per_m2": -0.22, "asymmetry": 0.0, "isotope": "61Ni", "quadrupole_coupling_size_MHz": 0.881, "highest_NQR_line_MHz": 0.44}, "Ni2": {"Vzz_1e21_V_per_m2": -1.52, "asymmetry": 0.09, "isotope": "61Ni", "quadrupole_coupling_size_MHz": 5.96, "highest_NQR_line_MHz": 2.98}, "Pd": {"Vzz_1e21_V_per_m2": 2.3, "asymmetry": 0.0, "isotope": "105Pd", "quadrupole_coupling_size_MHz": 36.7, "highest_NQR_line_MHz": 11.0}, "Ge1": {"Vzz_1e21_V_per_m2": -9.93, "asymmetry": 0.0, "isotope": "73Ge", "quadrupole_coupling_size_MHz": 47.1, "highest_NQR_line_MHz": 7.84}, "Ge2": {"Vzz_1e21_V_per_m2": -10.3, "asymmetry": 0.0, "isotope": "73Ge", "quadrupole_coupling_size_MHz": 49.0, "highest_NQR_line_MHz": 8.16}, "Ge3": {"Vzz_1e21_V_per_m2": -0.83, "asymmetry": 0.03, "isotope": "73Ge", "quadrupole_coupling_size_MHz": 3.95, "highest_NQR_line_MHz": 0.658}}}, "structure": {"cell": {"a": 4.24, "c": 9.8}, "sites": [["La", "2g", 0, 0.5, 0.2553], ["Ni", "1a", 0, 0, 0], ["Ni", "2g", 0, 0.5, 0.6184], ["Pd", "1b", 0.5, 0.5, 0], ["Ge", "1c", 0.5, 0.5, 0.5], ["Ge", "1d", 0, 0, 0.5], ["Ge", "2g", 0, 0.5, 0.8651]], "relaxed_in": "r²SCAN", "starting_structure": "a calculated one from the Alexandria database"}, "ground_state": {"method": "r²SCAN", "program": "our DFT code", "energy_above_hull_meV_per_atom": 10, "magnetic_order": "none"}, "notes_on_the_results": {"notes": ["The gradient at Ni1 and Ni2 is less sure than the known error says. In our repeats of gradients over 0.3 × 10²¹ V/m² that passed our other checks, our DFT code's and VASP's sizes differed by over a quarter at 17 of 48 sites of Ni and 12 of 44 of Ir, against 4% of all others.", "At Ni1, Ni2, Pd, Ge1, Ge2 and Ge3, a coarser mesh of k-points may change the gradient by up to a quarter, or by 0.04 × 10²¹ V/m² where it is small."]}, "run_times": {"this_property": ["Our DFT code, r²SCAN single point with electric field gradients, 2 runs (10 atoms): 23 s (1,152 k-points) and 39 s (2,250 k-points) on 16 vCPUs (AMD EPYC)."]}}